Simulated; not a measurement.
{"formula": "Cr3Mn3Ni16Si7", "space_group": "R3m", "property": "magnetic ground state among collinear orders", "method": {"name": "r²SCAN", "program": "dft", "known_error": "On metals of V to Ni other than oxides and halides in our tests, it told rightly whether a magnet has a net moment or is an antiferromagnet in 82 of 96, made strong magnets' net moments 14% too large on average, and gave moments to 13 of 22 that have no magnetic order. Its competing phases and elements may have used any of our builds. Put on one zero, their energies agreed within 0.13 meV per atom in nine of ten, but about one magnetic run in fifty ended in another state."}, "notes": ["The moments are spins alone, and a site's is that within a sphere whose radius is about 0.4 of its atom's shortest bond.", "A label such as Ni1 counts that element's sites, in the structure's order.", "Moments that are too large can reverse the polarisation's sign, as they do in iron.", "In our tests r²SCAN made most magnetic metals' net moments too large, a few by over half. A weak moment can be several times too large, and even a large one may not be real."], "caution": "Some of these results are doubtful; see the notes after them.", "structure": {"cell": {"a": 7.806, "c": 19.119}, "sites": [["Cr", "9b", 0.1282, 0.8718, 0], ["Mn", "9b", 0.2023, 0.7977, 0.5374], ["Ni", "3a", 0, 0, 0.1043], ["Ni", "3a", 0, 0, 0.3172], ["Ni", "3a", 0, 0, 0.5522], ["Ni", "3a", 0, 0, 0.7698], ["Ni", "9b", 0.1087, 0.8913, 0.6571], ["Ni", "9b", 0.157, 0.843, 0.3961], ["Ni", "9b", 0.1769, 0.8231, 0.1411], ["Ni", "9b", 0.2221, 0.7779, 0.8787], ["Si", "3a", 0, 0, 0.4346], ["Si", "9b", 0.1654, 0.8346, 0.269], ["Si", "9b", 0.1674, 0.8326, 0.767]], "relaxed_in": "r²SCAN", "starting_structure": "a calculated one from the Materials Project"}, "values": {"magnetic_order": "ferrimagnetic", "kind_of_order_is_decided_in_this_method": true, "net_moment_μB_per_formula_unit": 9.15, "magnetisation_T": 0.32, "site_moments_μB": {"Cr": [3.31, -3.32], "Mn": [3.93, -3.92], "Ni1": 0.08, "Ni2": 0.11, "Ni3": 0.16, "Ni4": 0.11, "Ni5": [0.12, 0.03], "Ni6": [0.16, 0.06], "Ni7": [0.21, 0.11], "Ni8": [0.15, 0.07], "Si2": [-0.01, -0.03], "Si3": [-0.01, -0.03]}, "spin_polarisation_at_fermi_level_percent": -3, "list_of_orders": [{"order": "the ground state's order (spins opposed in 2/3 of the Cr–Cr pairs at 3.17 Å, 2/3 of the Mn–Mn pairs at 3.20 Å, none of the Cr–Mn pairs at 4.51 Å, 2/3 of the Mn–Mn pairs at 4.62 Å and 2/3 of the Cr–Mn pairs at 4.63 Å)", "energy_meV_per_magnetic_atom": -93}, {"order": "spins opposed in 2/3 of the Cr–Cr pairs at 3.17 Å, 2/3 of the Mn–Mn pairs at 3.20 Å, 1/3 of the Cr–Mn pairs at 4.51 Å, 2/3 of the Mn–Mn pairs at 4.62 Å and 2/3 of the Cr–Mn pairs at 4.63 Å", "energy_meV_per_magnetic_atom": -84}, {"order": "spins opposed in 2/3 of the Cr–Cr pairs at 3.17 Å, 2/3 of the Mn–Mn pairs at 3.20 Å, none of the Cr–Mn pairs at 4.51 Å, none of the Mn–Mn pairs at 4.62 Å and all of the Cr–Mn pairs at 4.63 Å", "energy_meV_per_magnetic_atom": -82}, {"order": "Cr opposed to Mn (spins opposed in none of the Cr–Cr pairs at 3.17 Å, none of the Mn–Mn pairs at 3.20 Å, all of the Cr–Mn pairs at 4.51 Å, none of the Mn–Mn pairs at 4.62 Å and all of the Cr–Mn pairs at 4.63 Å)", "energy_meV_per_magnetic_atom": -51}, {"order": "parallel spins", "energy_meV_per_magnetic_atom": 0}]}, "ground_state": {"method": "r²SCAN", "program": "dft", "energy_above_hull_meV_per_atom": 0}, "notes_on_the_results": {"notes": ["By their coarse meshes of k-points, the list's energies can be several meV off.", "The polarisation is averaged over about 0.1 eV, and is negative since it favours the minority spin.", "Spins are opposed in 2/3 of the Cr–Cr pairs at 3.00 Å and in 2/3 of the Cr–Mn pairs at 3.03 Å.", "This is the lowest state found from 17 collinear starts. The list's distances and energies, per Cr or Mn atom, are from rougher runs with fewer k-points, on the structure relaxed from parallel spins. With the two compared states relaxed and with the full k-points, this state lies 114 meV per Cr or Mn atom below parallel spins. The list leaves out further states, from −81 up.", "By our own fit to the orders' energies, the couplings compete. So a non-collinear order, which this search leaves out, is likely to be lower.", "In its magnetic order, a distortion shifts atoms by up to 0.07 Å, which is averaged out in the structure that is given."]}}